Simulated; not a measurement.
{"formula": "SrSe", "space_group": "Fm-3m", "property": "an insulator's gap by self-consistent GW, the same whatever the starting functional", "method": {"name": "QSGW, starting from the crystal as relaxed in r²SCAN+rVV10", "program": "VASP 6.6.1; our DFT code", "as_run": ["QSGW, by VASP on top of our DFT code's G₀W₀, on the structure that r²SCAN+rVV10 relaxed in our DFT code, without spin–orbit coupling or phonons. Starting from HSE06, the levels and orbitals are iterated in both G and the screening."], "by_quantity": ["band gap, least direct gap: QSGW"], "in_general": "Quasiparticle self-consistent GW iterates the levels and orbitals until they reproduce themselves, so it doesn't depend on the starting functional. Its screening lacks the attraction between electrons and holes and is too weak, so its gaps were 0.55 eV wider than measured ones on average over 154 crystals (Großmann and colleagues, 2025). Spin–orbit coupling and phonons, which both narrow gaps, are left out. Our DFT code calculates the first step and VASP the further cycles. Our own scripts extrapolate the first step in plane waves and k-points, add the cycles' change, corrected for their coarse mesh, and interpolate onto denser bands."}, "notes": ["QSGW, by VASP on top of our DFT code's G₀W₀, on the structure that r²SCAN+rVV10 relaxed in our DFT code, without spin–orbit coupling or phonons. Starting from HSE06, the levels and orbitals are iterated in both G and the screening."], "values": {"band_gap_by_QSGW_in_eV": 4.61, "least_direct_gap_by_QSGW_in_eV": 5.28}, "structure": {"cell": {"a": 6.242}, "sites": [["Sr", "4a", 0, 0, 0], ["Se", "4b", 0.5, 0.5, 0.5]], "relaxed_in": "r²SCAN+rVV10", "starting_structure": "a measured one from the Crystallography Open Database"}, "notes_on_the_results": {"notes": ["Band gap by QSGW: 4.61 eV, indirect, from Γ to X. The least direct gap is 5.28 eV, at X.", "Between the two edge states HSE06 gives a gap of 3.06 eV, one step of GW from it gives 4.17 and QSGW gives 4.61."], "on_the_method": {"caveats": ["The numerical error is about ±0.09 eV, its largest part from the first step's extrapolations."], "uncertainty_of_the_calculation": {"band gap": "0.09 eV"}}}, "run_times": {"this_calculation": ["Our DFT code, G₀W₀@HSE06 quasiparticle energies with their ground state, 2 runs (2 atoms, 151 bands, 100 eV screening cutoff): 45 s (128 k-points) and 52 s (4×4×4 k-mesh) on 4 vCPUs (Intel Xeon).", "Our DFT code, G₀W₀@r²SCAN quasiparticle energies with their ground state, 4 runs (2 atoms, 2×2×2 k-mesh): from 4 s (151 bands, 100 eV screening cutoff) to 10 min (2,043 bands, 600 eV screening cutoff) on 4 vCPUs (Intel Xeon), summing to 14 min.", "Our DFT code, r²SCAN+rVV10 single point with band energies (2 atoms, 5×5×5 k-mesh, bands at 3 k-points): 2 s on 4 vCPUs (Intel Xeon)."]}}